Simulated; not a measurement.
{"formula": "Ti4N3", "space_group": "C2/m", "property": "electric field gradients and quadrupole couplings", "method": {"name": "r²SCAN", "program": "dft", "known_error": "In our tests on 74 crystals, 83 quadrupole couplings of various elements lay typically 10% from the measured ones, and within 25% four times in five, though small ones can be far off."}, "notes": ["The gradients are for atoms at rest. Vzz is the tensor's principal value of largest size. A coupling is the size of eQVzz/h, for the isotope's tabulated quadrupole moment Q (Stone, IAEA, INDC(NDS)-0833, 2021). A site's number counts its element's sites in the structure's order."], "caution": "Some of these results are doubtful; see the notes after them.", "values": {"sites": {"Ti1": {"Vzz_1e21_V_per_m2": -3.74, "asymmetry": 0.89, "isotope": "49Ti", "quadrupole_coupling_size_MHz": 22.3, "highest_NQR_line_MHz": 4.38}, "Ti2": {"Vzz_1e21_V_per_m2": -2.58, "asymmetry": 0.64, "isotope": "49Ti", "quadrupole_coupling_size_MHz": 15.4, "highest_NQR_line_MHz": 3.16}, "N1": {"Vzz_1e21_V_per_m2": -1.38, "asymmetry": 0.06, "Vzz_axis": "at 30° to its shortest bond (to Ti)", "isotope": "14N", "quadrupole_coupling_size_MHz": 0.682, "highest_NQR_line_MHz": 0.522}, "N2": {"Vzz_1e21_V_per_m2": 0.41, "asymmetry": 0.44, "Vzz_axis": "towards a neighbouring Ti", "isotope": "14N", "quadrupole_coupling_size_MHz": 0.205, "highest_NQR_line_MHz": 0.176}}}, "structure": {"cell": {"a": 11.072, "b": 2.964, "c": 5.156, "beta": 117.39}, "sites": [["Ti", "4i", 0.1274, 0, 0.4514], ["Ti", "4i", 0.3704, 0, 0.026], ["N", "2a", 0, 0, 0], ["N", "4i", 0.2637, 0, 0.2647]], "relaxed_in": "r²SCAN", "starting_structure": "a calculated one from the Alexandria database"}, "ground_state": {"method": "r²SCAN", "program": "dft", "energy_above_hull_meV_per_atom": 80, "magnetic_order": "none"}, "notes_on_the_results": {"notes": ["By Löwdin's projections, N1's p orbital along the axis of Vzz holds 1.43 electrons, and the two across it 1.42 each on average; N2's p orbital along the axis of Vzz holds 1.41 electrons, and the two across it 1.42 each on average. These counts move charge from anions to cations, so they compare only between sites with like neighbours, and to about 0.03 electron. In our tests an imbalance of under 0.2 electron followed the gradient poorly.", "At Ti1 and Ti2, a coarser mesh of k-points may change the gradient by up to a quarter, or by 0.04 × 10²¹ V/m² where it is small.", "Where the asymmetry is near 1, Vzz's sign and axis say little.", "The remaining notes are on the crystal's structure and ground state.", "Another structure of this formula, one from Alexandria in space group Cmmm, lies 66 meV per atom below the crystal."]}, "run_times": {"this_property": ["r²SCAN single point with electric field gradients, 2 runs (7 atoms): 16 s (3,024 k-points) and 26 s (5,760 k-points) on 16 vCPUs (AMD EPYC).", "r²SCAN single point (7 atoms, 1,296 k-points): 10 s on 16 vCPUs (AMD EPYC).", "Together these used 14 vCPU-minutes."]}}